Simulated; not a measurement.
{"formula": "CsFeI4", "space_group": "P2_1/c", "property": "orbital make-up of the electronic states", "method": {"name": "r²SCAN+U+rVV10 (U = 2.5 eV on Fe), with Löwdin's projections of the states", "program": "our DFT code", "known_error": "In our tests on eleven compounds of Cr to Ni, VASP's U, which acts on other orbitals than our DFT code's, gave the d states 1 to 9 points more of the valence edge, in one made the lowest empty state another band's, and moved the d states' centre up by up to 0.4 eV and the anion's p down by up to 0.6 in the five where those were compared, while another choice of orbitals often changes a share by 10 to 60% of itself."}, "notes": ["Our DFT code projects the states on free atoms' orbitals, made orthogonal by Löwdin's method, and our own script averages over energy, so counts and shares are approximate.", "A shell's centre is the mean energy of the middle 80% of its filled states, over all its element's atoms, and its marks are the means around their 10% and 90% points. Its count includes its share of the bonds, so a formally empty shell has one too.", "Energies are from the valence-band top, and states are counted down to −12 eV, or −17 for Cs 5p and I 5p. A shell may have gaps between its marks, so its centre is a mean and needn't be a level. Weight in a distant band can pull a mark far out, and the centre too.", "The U lowers the filled states of the shell that it acts on and raises the empty ones, so these figures depend on its size.", "The shares of the highest filled and the lowest empty state are means over any states that are degenerate with them. Those within 0.3 eV can differ, since a flatter band nearby can outweigh that state.", "The rest of the states lies in shells that aren't named, such as most elements' outer s, or in no orbital, as between the atoms. Most metals' empty p shells aren't projected on, so their neighbours' counts and shares take in part of that weight.", "The empty d shell of Cs isn't projected on, so the other atoms' shares take in part of that weight.", "These states are calculated without spin–orbit coupling, which would split Cs 5p and I 5p.", "The remaining notes are on the crystal's structure and ground state.", "In our tests on five chlorides and bromides, the gap in r²SCAN with a U was up to 1.5 eV too narrow.", "With spin–orbit coupling a gap in r²SCAN+U+rVV10 is usually too narrow, so it needn't be nearer the real one than the gap without.", "r²SCAN+U+rVV10 can choose the wrong magnetic order, or give one to a crystal that really has none."], "caution": "The crystal's structure or ground state is in some doubt; see the notes after the results.", "values": {"filled_shells": {"Cs 5p": {"electrons_per_atom": 6.0, "centre_eV": -7.49, "lower_mark_eV": -7.5, "upper_mark_eV": -7.4}, "Fe 3d": {"electrons_per_atom": 6.1, "centre_eV": -5.43, "lower_mark_eV": -6.2, "upper_mark_eV": -1.4}, "I 5p": {"electrons_per_atom": 5.5, "centre_eV": -1.42, "lower_mark_eV": -2.9, "upper_mark_eV": -0.4}}, "shares_within_0.3_eV_of_the_valence_band_top_percent": {"I 5p": 94, "Fe 3d": 5, "the rest": 1}, "shares_within_0.3_eV_of_the_conduction_band_bottom_percent": {"Fe 3d": 66, "I 5p": 30, "the rest": 4}, "shares_of_the_highest_filled_state_percent": {"I 5p": 94, "Fe 3d": 5, "the rest": 1}, "shares_of_the_lowest_empty_state_percent": {"Fe 3d": 69, "I 5p": 27, "the rest": 5}}, "structure": {"cell": {"a": 7.199, "b": 18.266, "c": 8.231, "beta": 107.06}, "sites": [["Cs", "4e", 0.1835, 0.1333, 0.2973], ["Fe", "4e", 0.1887, 0.6271, 0.795], ["I", "4e", 0.1795, 0.1521, 0.7979], ["I", "4e", 0.274, 0.5526, 0.0719], ["I", "4e", 0.2748, 0.5518, 0.5662], ["I", "4e", 0.3651, 0.7494, 0.8477]], "relaxed_in": "r²SCAN+U+rVV10 (U = 2.5 eV on Fe)", "starting_structure": "a measured one from the Crystallography Open Database"}, "ground_state": {"method": "r²SCAN+U+rVV10", "program": "our DFT code", "energy_above_hull_meV_per_atom": 24, "magnetic_order": "antiferromagnetic"}, "notes_on_the_results": {"notes": ["The highest energy at which Cs 5p holds most of the states is −7.41 eV, and the next band begins 1.20 eV above that.", "The remaining notes are on the crystal's structure and ground state.", "A non-collinear magnetic order, of which none was calculated, is likely to be lower.", "In its magnetic order, a distortion shifts atoms by up to 0.01 Å, which is averaged out in the structure that is given.", "The ground state's band edges weren't searched for again with spin–orbit coupling, so its gap with that may be too wide."]}, "run_times": {"this_property": ["Our DFT code, r²SCAN+U+rVV10 single point with density of states (48 atoms, 3×3×3 k-mesh, 90-point k-mesh for the density of states, spin-polarised): 16 min on 32 vCPUs (Intel Xeon)."]}}